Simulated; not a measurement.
{"material": "amorphous SiO₂/largely crystalline HfO₂ with an oxide layer of 75% Ac and 25% Gd", "family": "dipole layers between amorphous silica and largely crystalline hafnia", "design": {"dopant": "Gd", "codopant": "Ac", "share": 75}, "added_cations_1e14_per_cm2": {"Ac": 5.44, "Gd": 1.81}, "method": "Learned potentials made this structure. NEP89 quenched the two films, and PET-MAD relaxed them, and then, with every mass set to 25 u, melted the middle of the stack at 5000 K, held it at 3200 K for 4.5 ps, cooled it to 1400 K in 9 ps and then to 100 K, and relaxed it. r²SCAN in VASP at 420 eV (PAW, Γ point, dipole correction) then relaxed it for up to 12 steps, towards 0.12 eV/Å. Atoms tagged 0 stayed where the potentials put them, and those tagged 2 moved as one body. A threshold shift is the vacuum step of a blank, which is the same stack with a layer of HfO₂, less this stack's. The learned potential is poor for open 4f shells, so it melted Y in place of Gd, and only the DFT relaxation tells the two apart. There Gd is trivalent, with its 4f electrons held in the core, so their levels are left out of the gap. Our DFT code has no PAW file of Eu, Gd or Yb with 4f in the core, so VASP calculated these cells. The undoped ones are our DFT code's.", "check_against_measurements": "This method missed its check: for six elements, differences between mean shifts were 0.32 V off, where 0.25 was allowed and predicting no change gives 0.44. That supports a large change's direction, and not its size. The other quantities are unchecked. No measured shift was compared for Ac. Measured with Gd alone, in other stacks: about −0.35 V from a cap of unknown dose, though +0.11 V without the gate's silicon overlayer (Caraveo-Frescas et al., Applied Physics Letters, 2012).", "limits": "There is no silicon channel, gate metal or fixed charge, and the layer was put at the interface by hand. The potentials have no explicit long-range electrostatics. PET-MAD's energies favour large dipoles more than r²SCAN's do, so it probably exaggerates differences between layers. The slab's free faces can set its gap. The melt's height is fixed by an assumed volume for each oxide, which the added thickness mostly repeats.", "note": "This is one small glass. Its step scatters from glass to glass by 0.6 to 1.2 V, depending on the layer, so only the mean of many is a prediction. A state's shares are of its weight inside VASP's PAW spheres, and another division would give other shares.", "zero_of_the_shifts": "The blank only adds HfO₂ to HfO₂, which should shift nothing, yet its vacuum step lies 0.26 ± 0.05 V from that of the stack with no layer, for an unknown cause. So the zero of these shifts is unsure by about that much, and those from the blank were mostly more negative than the measured ones.", "threshold_shift_of_all_cells_V": {"mean": -0.62, "standard_error": 0.065, "cells": 128, "mean_from_the_stack_with_no_layer": -0.355}, "r2SCAN": {"vacuum_step_hafnia_less_silica_eV": -0.851, "slab_gap_eV": 3.697, "highest_filled_state_shares": {"O": 0.93, "Si": 0.0, "Hf": 0.01, "Ac": 0.06, "Gd": 0.0}, "lowest_empty_state_shares": {"O": 0.15, "Si": 0.0, "Hf": 0.84, "Ac": 0.01, "Gd": 0.0}, "threshold_shift_V": -0.488, "largest_force_left_eV_per_angstrom": 0.193, "dopants": {"Ac": {"effective_coordination_number": 6.37, "oxygen_bond_angstrom": 2.572, "share_of_its_oxygens_on_Si": 0.29, "share_of_its_oxygens_on_Hf": 0.71}, "Gd": {"effective_coordination_number": 5.2, "oxygen_bond_angstrom": 2.27, "share_of_its_oxygens_on_Si": 0.67, "share_of_its_oxygens_on_Hf": 0.42}}, "Si_O_Si_bridges": 42, "oxygens_on_one_Si": 11, "O_O_bonds": 0}, "structure_from_the_learned_potentials": {"cell_angstrom": [10.5, 10.5, 30.0], "elements": "O Si O O O O Si O O O Si O O O Si O O Si O Si O Si O O O Si O Si Si O Si Si O O O O Si O O O O O Si O O O O O Si Si Si Si O O O O O O O O Si O O Si Si Si O O Si O Si O Hf O O O Hf Hf Hf O O O Hf Hf O O O Hf Hf O O Hf O O O O Hf O O Hf Hf Hf O O O O O O Hf O Hf O O O O O Hf O Hf Hf O Hf O Hf O O O O O O Hf O Hf O O O O O Hf Hf O O O O Ac O Gd O O O Gd O O Ac O O Ac Ac O O O O Ac Ac", "tags": "10101111011001011011101010001011110111000010000100101010010000010110110022222221112212211212111112211222112221112121212121212121221122121211121111111111111111111111", "positions_angstrom": [[8.521, 3.124, 13.455], [9.276, 6.598, 9.005], [0.998, 10.14, 10.025], [2.996, 5.014, 5.288], [7.288, 2.146, 11.475], [4.149, 8.988, 12.007], [8.95, 7.279, 11.887], [9.93, 8.527, 11.531], [1.563, 6.036, 7.019], [4.879, 6.013, 12.681], [10.278, 10.037, 11.143], [9.256, 2.443, 7.572], [2.486, 1.594, 9.012], [8.524, 8.569, 14.981], [8.118, 1.306, 7.461], [8.85, 0.206, 10.705], [4.86, 3.516, 12.46], [5.619, 5.34, 8.559], [3.097, 0.673, 11.387], [2.515, 0.226, 9.85], [9.406, 3.526, 10.873], [3.418, 9.474, 7.542], [0.522, 0.278, 12.409], [8.483, 7.932, 8.486], [5.085, 0.673, 13.361], [4.455, 5.193, 5.991], [5.246, 6.572, 5.628], [1.819, 4.564, 6.355], [4.769, 10.424, 11.977], [4.248, 5.209, 7.648], [1.764, 1.347, 12.32], [0.492, 3.647, 10.499], [0.418, 4.197, 13.778], [8.756, 6.412, 10.519], [0.328, 7.123, 8.951], [5.848, 8.641, 14.337], [9.678, 3.485, 14.65], [0.974, 5.005, 11.258], [0.644, 3.569, 8.859], [4.739, 2.2, 7.705], [10.146, 8.079, 6.577], [4.772, 8.794, 6.966], [7.279, 7.834, 14.286], [6.522, 4.073, 8.04], [7.016, 1.912, 6.427], [3.622, 9.763, 9.144], [6.17, 6.789, 8.086], [5.982, 0.106, 10.878], [5.922, 2.996, 6.949], [5.887, 7.631, 6.713], [7.364, 0.878, 10.447], [8.675, 8.676, 7.061], [2.238, 1.764, 13.751], [8.685, 10.321, 7.11], [1.29, 2.474, 11.264], [0.257, 4.085, 6.252], [2.465, 3.141, 6.876], [9.779, 6.322, 12.907], [2.119, 8.528, 7.395], [7.323, 1.287, 8.876], [10.026, 3.853, 7.706], [3.101, 0.407, 6.809], [5.366, 3.873, 5.689], [5.491, 4.864, 11.765], [0.922, 7.451, 7.458], [8.163, 3.451, 11.875], [7.141, 4.681, 11.942], [9.201, 5.213, 8.106], [0.67, 5.529, 12.784], [5.324, 5.169, 10.146], [3.167, 1.871, 7.557], [7.318, 8.254, 6.223], [9.906, 2.431, 23.183], [8.551, 9.434, 24.643], [3.301, 5.93, 24.653], [8.551, 5.93, 24.645], [9.919, 5.929, 23.176], [7.25, 4.178, 24.282], [9.919, 9.432, 23.174], [9.942, 5.932, 21.08], [2.022, 8.838, 20.01], [7.034, 6.462, 15.119], [2.004, 7.68, 24.283], [7.256, 7.681, 24.274], [1.221, 5.973, 17.186], [8.493, 0.694, 22.693], [6.101, 2.432, 24.711], [4.14, 2.465, 17.561], [0.47, 7.702, 20.533], [3.243, 4.173, 22.702], [5.905, 3.781, 18.311], [1.996, 0.682, 24.29], [6.717, 1.125, 15.64], [4.391, 9.56, 20.814], [9.622, 7.701, 19.13], [5.813, 7.707, 19.705], [5.268, 10.151, 15.625], [0.849, 2.431, 24.712], [5.772, 4.178, 22.898], [2.94, 4.468, 20.635], [9.483, 4.047, 20.398], [4.667, 5.931, 23.18], [0.523, 4.178, 22.9], [6.111, 5.936, 24.703], [5.043, 3.598, 15.707], [10.047, 2.216, 21.124], [3.255, 7.683, 22.699], [5.771, 0.685, 22.898], [4.654, 2.432, 23.189], [1.146, 3.811, 20.044], [5.704, 9.822, 19.21], [7.601, 6.638, 17.978], [6.112, 9.429, 24.704], [9.727, 4.002, 18.425], [5.782, 7.682, 22.886], [7.709, 2.505, 20.134], [7.25, 0.683, 24.282], [7.5, 9.697, 19.97], [4.666, 9.432, 23.182], [2.49, 7.606, 16.705], [3.292, 2.434, 24.671], [3.76, 7.606, 20.308], [8.494, 4.172, 22.694], [6.142, 3.727, 20.24], [0.86, 5.934, 24.707], [0.875, 8.744, 16.576], [3.3, 9.434, 24.654], [4.416, 2.849, 20.948], [0.523, 0.685, 22.899], [3.242, 0.694, 22.704], [7.743, 7.153, 19.822], [9.551, 0.907, 18.62], [1.998, 4.178, 24.289], [8.543, 2.432, 24.662], [3.636, 7.468, 18.294], [0.533, 7.681, 22.89], [7.536, 5.204, 20.324], [8.506, 7.683, 22.689], [8.854, 0.624, 20.406], [1.297, 4.16, 17.933], [10.152, 9.603, 21.073], [0.859, 9.428, 24.706], [4.586, 5.72, 20.98], [2.449, 1.514, 18.339], [3.084, 4.143, 14.34], [3.591, 6.322, 15.548], [3.865, 7.623, 13.602], [5.753, 9.26, 17.3], [3.922, 1.102, 16.094], [3.286, 4.222, 18.614], [6.142, 2.48, 14.048], [10.018, 2.102, 15.416], [2.108, 3.221, 16.396], [5.579, 5.941, 16.951], [9.017, 4.443, 15.741], [3.374, 9.042, 15.44], [2.022, 0.666, 20.472], [8.165, 2.324, 17.302], [7.6, 7.671, 12.649], [5.307, 1.209, 18.653], [1.935, 6.29, 13.36], [2.089, 6.328, 20.51], [9.43, 6.985, 16.488], [1.494, 0.604, 16.016]]}, "structure_after_r2SCAN": {"cell_angstrom": [10.5, 10.5, 30.0], "elements": "O Si O O O O Si O O O Si O O O Si O O Si O Si O Si O O O Si O Si Si O Si Si O O O O Si O O O O O Si O O O O O Si Si Si Si O O O O O O O O Si O O Si Si Si O O Si O Si O Hf O O O Hf Hf Hf O O O Hf Hf O O O Hf Hf O O Hf O O O O Hf O O Hf Hf Hf O O O O O O Hf O Hf O O O O O Hf O Hf Hf O Hf O Hf O O O O O O Hf O Hf O O O O O Hf Hf O O O O Ac O Gd O O O Gd O O Ac O O Ac Ac O O O O Ac Ac", "tags": "10101111011001011011101010001011110111000010000100101010010000010110110022222221112212211212111112211222112221112121212121212121221122121211121111111111111111111111", "positions_angstrom": [[8.657, 3.122, 13.368], [9.276, 6.598, 9.005], [1.019, 10.125, 9.973], [2.996, 5.014, 5.288], [7.378, 2.064, 11.482], [4.19, 8.949, 11.872], [9.039, 7.261, 11.846], [10.038, 8.484, 11.475], [1.563, 6.036, 7.019], [4.962, 5.923, 12.678], [10.329, 10.009, 11.113], [9.256, 2.443, 7.572], [2.486, 1.594, 9.012], [8.715, 8.604, 14.778], [8.118, 1.306, 7.461], [8.898, 0.136, 10.632], [4.909, 3.419, 12.332], [5.619, 5.34, 8.559], [3.12, 0.656, 11.363], [2.527, 0.224, 9.851], [9.442, 3.492, 10.787], [3.418, 9.474, 7.542], [0.57, 0.274, 12.359], [8.483, 7.932, 8.486], [5.208, 0.589, 13.283], [4.455, 5.193, 5.991], [5.246, 6.572, 5.628], [1.819, 4.564, 6.355], [4.845, 10.362, 11.912], [4.248, 5.209, 7.648], [1.816, 1.342, 12.302], [0.532, 3.642, 10.484], [0.566, 4.166, 13.64], [8.792, 6.372, 10.505], [0.328, 7.123, 8.951], [6.007, 8.613, 14.226], [9.858, 3.425, 14.523], [0.999, 5.038, 11.16], [0.644, 3.569, 8.859], [4.739, 2.2, 7.705], [10.146, 8.079, 6.577], [4.772, 8.794, 6.966], [7.451, 7.844, 14.157], [6.522, 4.073, 8.04], [7.016, 1.912, 6.427], [3.622, 9.763, 9.144], [6.17, 6.789, 8.086], [6.045, 0.039, 10.806], [5.922, 2.996, 6.949], [5.887, 7.631, 6.713], [7.42, 0.823, 10.429], [8.675, 8.676, 7.061], [2.357, 1.735, 13.707], [8.685, 10.321, 7.11], [1.34, 2.488, 11.259], [0.257, 4.085, 6.252], [2.465, 3.141, 6.876], [9.866, 6.314, 12.879], [2.119, 8.528, 7.395], [7.323, 1.287, 8.876], [10.026, 3.853, 7.706], [3.101, 0.407, 6.809], [5.366, 3.873, 5.689], [5.536, 4.792, 11.72], [0.922, 7.451, 7.458], [8.232, 3.407, 11.817], [7.182, 4.609, 11.843], [9.201, 5.213, 8.106], [0.766, 5.534, 12.708], [5.314, 5.168, 10.124], [3.167, 1.871, 7.557], [7.318, 8.254, 6.223], [10.482, 2.378, 22.907], [9.127, 9.382, 24.368], [3.876, 5.878, 24.378], [9.126, 5.878, 24.369], [10.495, 5.877, 22.9], [7.825, 4.126, 24.007], [10.494, 9.38, 22.899], [10.49, 5.885, 20.833], [2.522, 8.729, 19.594], [7.286, 6.439, 14.93], [2.58, 7.628, 24.008], [7.832, 7.629, 23.999], [1.557, 5.996, 17.201], [9.068, 0.642, 22.417], [6.677, 2.38, 24.436], [4.602, 2.419, 17.397], [0.98, 7.642, 20.237], [3.818, 4.121, 22.426], [6.41, 3.708, 18.147], [2.572, 0.63, 24.015], [6.962, 1.064, 15.515], [4.859, 9.514, 20.598], [10.055, 7.669, 18.925], [6.328, 7.708, 19.576], [5.513, 10.102, 15.536], [1.424, 2.378, 24.437], [6.347, 4.126, 22.623], [3.477, 4.426, 20.368], [9.995, 3.998, 20.197], [5.242, 5.879, 22.905], [1.099, 4.126, 22.624], [6.687, 5.884, 24.427], [5.275, 3.576, 15.614], [10.596, 2.16, 20.877], [3.831, 7.631, 22.423], [6.346, 0.632, 22.623], [5.23, 2.38, 22.914], [1.652, 3.821, 19.889], [6.196, 9.778, 19.011], [7.988, 6.564, 17.79], [6.688, 9.377, 24.429], [10.186, 3.928, 18.253], [6.357, 7.63, 22.611], [8.236, 2.432, 19.928], [7.825, 0.631, 24.006], [8.009, 9.762, 19.691], [5.242, 9.38, 22.907], [2.808, 7.578, 16.68], [3.868, 2.381, 24.396], [4.279, 7.543, 20.078], [9.069, 4.12, 22.418], [6.689, 3.676, 20.054], [1.435, 5.882, 24.431], [1.171, 8.66, 16.414], [3.876, 9.382, 24.379], [4.966, 2.782, 20.711], [1.098, 0.633, 22.624], [3.817, 0.642, 22.428], [8.224, 7.07, 19.594], [10.128, 0.857, 18.361], [2.574, 4.126, 24.014], [9.119, 2.38, 24.386], [4.161, 7.308, 18.111], [1.109, 7.629, 22.614], [8.073, 5.143, 20.132], [9.082, 7.631, 22.414], [9.426, 0.581, 20.126], [1.703, 4.144, 17.802], [10.724, 9.545, 20.816], [1.434, 9.376, 24.43], [5.139, 5.654, 20.733], [2.9, 1.587, 18.194], [3.258, 4.147, 14.226], [3.763, 6.306, 15.458], [3.972, 7.619, 13.551], [6.11, 9.165, 17.145], [4.23, 1.109, 15.939], [3.767, 4.202, 18.362], [6.311, 2.405, 13.977], [10.22, 2.013, 15.2], [2.246, 3.213, 16.204], [5.899, 5.866, 16.795], [9.218, 4.361, 15.643], [3.648, 9.044, 15.437], [2.563, 0.568, 20.247], [8.513, 2.28, 17.14], [7.664, 7.693, 12.505], [5.777, 1.133, 18.415], [2.035, 6.302, 13.257], [2.634, 6.276, 20.342], [9.757, 6.989, 16.249], [1.757, 0.608, 16.004]]}, "run_times": ["melt and quench of 2 cells with the learned potential PET-MAD, 64 runs (164 atoms): 2,941 to 5,178 s each on 4 vCPUs (AMD EPYC, Intel Xeon).", "r²SCAN relaxation in VASP, 128 runs (164 atoms): 1,108 to 4,688 s each on 16 vCPUs (AMD EPYC, Intel Xeon).", "HSE06 single point in VASP, 4 runs (164 atoms): 1,620 to 2,258 s each on 16 vCPUs (AMD EPYC, Intel Xeon)."]}